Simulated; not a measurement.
{"formula": "LaY2Cu3", "space_group": "P4/mmm", "property": "plasma frequency and Fermi velocity", "method": {"name": "r²SCAN", "program": "The DFT code and BoltzTraP2 26.3.1", "known_error": "In our tests on 28 metals, its plasma frequencies missed the measured ones by 13% in the median and were mostly too high, most of all in the magnets Fe and FeSn, at 1.7 and 2.6 times the measured."}, "notes": ["BoltzTraP2 interpolated the bands from 164 irreducible k-points. The sums over the Fermi surface are at 300 K, without spin–orbit coupling. The plasma frequency is Drude's, unscreened. All electrons are taken to have one mean free path λ, which isn't calculated. Correlations that make electrons heavier are left out."], "values": {"plasma_frequency_eV": 4.93, "rms_fermi_velocity_1e5_m_per_s": 5.5, "resistivity_times_mean_free_path_1e-16_ohm_m2": 11.6, "lowest_plasma_frequency_eV": 4.13, "highest_plasma_frequency_eV": 5.28, "resistivity_times_mean_free_path_along_best_axis_1e-16_ohm_m2": 10.2, "resistivity_times_mean_free_path_along_worst_axis_1e-16_ohm_m2": 15.9}, "structure": {"cell": {"a": 3.514, "c": 10.613}, "sites": [["La", "1a", 0, 0, 0], ["Y", "2g", 0, 0, 0.3387], ["Cu", "1d", 0.5, 0.5, 0.5], ["Cu", "2h", 0.5, 0.5, 0.188]], "relaxed_in": "r²SCAN", "starting_structure": "a calculated one from the Alexandria database"}, "ground_state": {"method": "r²SCAN", "program": "dft", "energy_above_hull_meV_per_atom": 35, "magnetic_order": "none"}, "notes_on_the_results": {"notes": ["The plasma frequency is 5.28 eV in the ab plane and 4.13 along c, with a root mean square of 4.93. On their own k-mesh, these sums have 0.67 states per eV and atom at the Fermi level.", "The resistivity times λ is 10.2 × 10⁻¹⁶ Ω m² in the ab plane and 15.9 along c, with a harmonic mean of 11.6."]}, "run_times": {"this_property": ["r²SCAN single point with band energies, 2 runs (6 atoms, 324 k-points): 13 s (bands at 72 k-points) and 17 s (bands at 164 k-points) on 4 vCPUs (AMD EPYC).", "r²SCAN single point with band energies (6 atoms, 324 k-points, bands at 320 k-points): 10 s on 16 vCPUs (AMD EPYC).", "BoltzTraP2, band interpolation and Boltzmann transport, 2 runs (6 atoms, 6 bands): 6 s (72 irreducible k-points) and 7 s (164 irreducible k-points) on 4 vCPUs (AMD EPYC).", "Together these used 5.5 vCPU-minutes."]}}